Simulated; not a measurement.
{"formula": "Rh2Si", "space_group": "Pnma", "property": "electron–phonon coupling and superconductivity", "method": {"name": "Harmonic phonons and their coupling to the electrons by linear response in r²SCAN, without spin–orbit coupling, and then the isotropic Eliashberg equations, with an assumed μ* of 0.13, the conventional value (arXiv:cond-mat/9604124), which we take at the phonons' root mean square energy", "program": "dft", "known_error": "In our tests on 39 superconductors it gave 0.3 to 5.5 times the measured transition temperature, and typically 1.3 times, on 20 its λ was typically 1.5 times the value inferred from experiment, and a few metals that hardly superconduct, or don't, got transitions of up to 12 K."}, "notes": ["The mesh of phonons stands for a supercell 12 Å wide. The electrons' smearing of 0.4 eV, with which the phonons were calculated, can hide a weak charge-density wave. For the sums over the Fermi surface, the phonons and their coupling were interpolated onto a much denser mesh.", "Our own script gets the gap at 0 K, which is Δ and not 2Δ, from the isotropic transition by Mitrović's fit, the coherence length from that gap, and the penetration depth from λ and the plasma energy, as means over directions for a crystal without defects."], "values": {"electron_phonon_coupling_lambda": 0.49, "lambda_by_the_element_that_moves": {"Rh": 0.41, "Si": 0.08}, "three_lowest_branches_share_of_lambda_percent": 18, "most_strongly_coupled_share_of_the_zone_that_gives_half_of_lambda_percent": 44, "superconducting_temperature_K": 1.2, "superconducting_temperature_at_other_mu_star_K": {"0.10": 2.0, "0.16": 0.57}, "superconducting_temperature_anisotropic_K": 1.4, "superconducting_temperature_by_mcmillans_formula_K": 1.3, "superconducting_temperature_by_allen_and_dynes_formula_K": 1.3, "superconducting_gap_meV": 0.18, "gap_spread_percent": 34, "london_penetration_depth_nm": 77, "coherence_length_nm": 200, "sommerfeld_coefficient_with_phonon_enhancement_mJ_per_K2_per_mol_of_formula_units": 8.2, "states_of_both_spins_at_fermi_level_per_eV_per_atom": 0.78, "plasma_energy_eV": 3.1, "root_mean_square_fermi_speed_1e6_m_per_s": 0.25, "coupling_weighted_logarithmic_mean_phonon_energy_meV": 18, "coupling_weighted_root_mean_square_phonon_energy_meV": 21, "lambda_times_mean_square_phonon_energy_meV2": 220, "phonon_energy_below_which_half_of_lambda_lies_meV": 18, "highest_phonon_energy_meV": 48}, "structure": {"cell": {"a": 5.455, "b": 3.922, "c": 7.364}, "sites": [["Rh", "4c", 0.0269, 0.25, 0.1962], ["Rh", "4c", 0.1588, 0.25, 0.5697], ["Si", "4c", 0.2233, 0.25, 0.8935]], "relaxed_in": "r²SCAN", "starting_structure": "a calculated one from the Materials Project"}, "ground_state": {"method": "r²SCAN", "program": "dft", "energy_above_hull_meV_per_atom": 0, "magnetic_order": "none"}, "notes_on_the_results": {"notes": ["The anisotropic transition temperature is from equations that let the gap vary over the Fermi surface, and follow the density of states away from the Fermi level. At a quarter of that temperature, the middle 90% of the states at the Fermi level have gaps of 0.17 to 0.24 meV, a spread of 34% of their mean.", "With an eighth of the points on the mesh for the Fermi surface, λ comes out within 1%, and the transition within 0.1 K. The full mesh's density of states is within 3% of the converged one. The phonons' own mesh wasn't refined. At q = (0, 0, 0.5), q = (0, 0.5, 0), q = (0, 0.5, 0.5), q = (0.5, 0, 0.5), q = (0.5, 0.5, 0) and q = (0.5, 0.5, 0.5) in the reciprocal axes of the cell that is given, where a distortion would double the primitive cell, the phonons are merely interpolated, so an instability there could be missed."]}, "run_times": {"this_property": ["r²SCAN single point, 2 runs (12 atoms): 9 s (60 k-points) and 25 s (540 k-points) on 4 vCPUs (Intel Xeon).", "r²SCAN relaxation (12 atoms, 240 k-points, 2 steps): 8 s on 16 vCPUs (Intel Xeon).", "r²SCAN DFPT electron–phonon coupling with its ground state, Boltzmann resistivity and Eliashberg equations (12 atoms, 324 k-points, 12-point q-mesh, 6,144-point fine k- and q-mesh): 30 min on 60 vCPUs (Intel Xeon).", "Together these used 30 vCPU-hours."]}}